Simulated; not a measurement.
{"formula": "Sr3MgZn3", "space_group": "Cmcm", "property": "Bader charges", "method": {"name": "r²SCAN, with Bader's analysis of the density", "program": "our DFT code", "known_error": "In our tests on over 100 crystals, our DFT code's and VASP's mean charges of an element differed by 0.01 e in the median, and by about 0.3 e at most, in perchlorates, where our DFT code's match a calculation with all the electrons."}, "notes": ["Sites are numbered by element in the order of the structure's list, and are given only where an element's atoms differ by 0.05 e or more.", "A Bader charge is not an oxidation state: in a salt it's usually smaller, and in an alloy it also counts how the atoms share the space.", "Our own script averages the atoms' charges, and gives any maximum of the density on a bond between two like atoms of a non-metal or metalloid to those atoms.", "Electrons between the atoms, as in an electride, count as an atom's unless the density has a maximum there."], "caution": "The crystal's structure or ground state is in some doubt; see the notes after the results.", "structure": {"cell": {"a": 4.772, "b": 11.578, "c": 14.993}, "sites": [["Sr", "4c", 0, -0.006, 0.25], ["Sr", "8f", 0, 0.285, 0.1047], ["Mg", "4a", 0, 0, 0], ["Zn", "4c", 0, 0.6881, 0.25], ["Zn", "8f", 0, 0.4261, 0.5961]], "relaxed_in": "r²SCAN", "starting_structure": "a calculated one from the Alexandria database"}, "values": {"mean_charges_e": {"Sr": 1.23, "Mg": 0.62, "Zn": -1.43}, "charges_of_unlike_sites_e": {"Zn1": -1.21, "Zn2": -1.55}, "mean_basin_volumes_Å3": {"Sr": 23.8, "Mg": 21.0, "Zn": 38.2}}, "ground_state": {"method": "r²SCAN", "program": "our DFT code", "energy_above_hull_meV_per_atom": 15, "magnetic_order": "ferromagnetic"}, "notes_on_the_results": {"notes": ["The remaining notes are on the crystal's structure and ground state.", "DFT often gives a metal weak moments that the real one lacks, so this one's may not be real."]}, "run_times": {"this_property": ["Our DFT code, r²SCAN single point with Bader charges, 2 runs (14 atoms, 288 k-points, spin-polarised): 81 s to 2.5 min each on 16 vCPUs (AMD EPYC)."]}}